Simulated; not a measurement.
{"material": "amorphous SiO₂/largely crystalline HfO₂ with an oxide layer of 75% Ce and 25% Lu", "family": "dipole layers between amorphous silica and largely crystalline hafnia", "design": {"dopant": "Lu", "codopant": "Ce", "share": 75}, "added_cations_1e14_per_cm2": {"Ce": 5.44, "Lu": 1.81}, "method": "Learned potentials made this structure. NEP89 quenched the two films, and PET-MAD relaxed them, and then, with every mass set to 25 u, melted the middle of the stack at 5000 K, held it at 3200 K for 4.5 ps, cooled it to 1400 K in 9 ps and then to 100 K, and relaxed it. r²SCAN at 500 eV (PAW, Γ point, dipole correction) then relaxed it for up to 12 steps, towards 0.12 eV/Å. Atoms tagged 0 stayed where the potentials put them, and those tagged 2 moved as one body. The undoped stacks' and crystalline oxides' values were calculated beforehand in the DFT code, with the same PAW files. A threshold shift is the vacuum step of a blank, which is the same stack with a layer of HfO₂, less this stack's.", "check_against_measurements": "This method missed its check: for six elements, differences between mean shifts were 0.32 V off, where 0.25 was allowed and predicting no change gives 0.44. That supports a large change's direction, and not its size. The other quantities are unchecked. No measured shift was compared for Ce. No measured shift was compared for Lu.", "limits": "There is no silicon channel, gate metal or fixed charge, and the layer was put at the interface by hand. The potentials have no explicit long-range electrostatics. PET-MAD's energies favour large dipoles more than r²SCAN's do, so it probably exaggerates differences between layers. The slab's free faces can set its gap. The melt's height is fixed by an assumed volume for each oxide, which the added thickness mostly repeats.", "note": "This is one small glass. Its step scatters from glass to glass by 0.6 to 1.2 V, depending on the layer, so only the mean of many is a prediction. A state's shares are as the DFT code divides it among the atoms, and another division would give other shares.", "zero_of_the_shifts": "The blank only adds HfO₂ to HfO₂, which should shift nothing, yet its vacuum step lies 0.26 ± 0.05 V from that of the stack with no layer, for an unknown cause. So the zero of these shifts is unsure by about that much, and those from the blank were mostly more negative than the measured ones.", "threshold_shift_of_all_cells_V": {"mean": -0.427, "standard_error": 0.062, "cells": 127, "mean_from_the_stack_with_no_layer": -0.159}, "r2SCAN": {"vacuum_step_hafnia_less_silica_eV": -0.816, "slab_gap_eV": 1.131, "highest_filled_state_shares": {"O": 0.93, "Si": 0.01, "Hf": 0.03, "Ce": 0.02, "Lu": 0.01}, "lowest_empty_state_shares": {"O": 0.03, "Si": 0.0, "Hf": 0.0, "Ce": 0.96, "Lu": 0.0}, "threshold_shift_V": -1.025, "largest_force_left_eV_per_angstrom": 0.166, "dopants": {"Ce": {"effective_coordination_number": 5.21, "oxygen_bond_angstrom": 2.233, "share_of_its_oxygens_on_Si": 0.3, "share_of_its_oxygens_on_Hf": 0.7}, "Lu": {"effective_coordination_number": 5.05, "oxygen_bond_angstrom": 2.224, "share_of_its_oxygens_on_Si": 0.56, "share_of_its_oxygens_on_Hf": 0.33}}, "Si_O_Si_bridges": 42, "oxygens_on_one_Si": 12, "O_O_bonds": 0}, "structure_from_the_learned_potentials": {"cell_angstrom": [10.5, 10.5, 30.0], "elements": "O Si O Si O O Si Si O Si O Si O O O O Si O O O O Si Si O O O Si O O O O O Si O O O O Si O O O O Si O O Si Si Si O O O Si O O Si O O O O O O Si Si O O O O O Si Si Si Si O Hf O O Hf O O O Hf Hf O O O Hf O Hf O Hf O O Hf O O O O Hf O O O O O Hf Hf O O Hf Hf O O Hf Hf O Hf O O Hf O O O O O O O O Hf O Hf O Hf O O O O O O Hf O O O Hf Hf Hf O O O Ce Lu Lu O O O O O Ce Ce O O Ce Ce O O O Ce O O", "tags": "00111000011111000101011110011001010101110110101111110011011000000000001111222222211212111121222212111111212122222222212111122221112212121111211111111111111111111111111", "positions_angstrom": [[10.264, 2.8, 5.662], [2.263, 7.018, 7.206], [3.975, 4.034, 13.632], [7.572, 2.041, 13.924], [3.83, 6.75, 11.294], [3.798, 2.827, 8.451], [10.419, 5.594, 7.702], [8.931, 3.667, 6.17], [3.517, 6.931, 6.203], [4.962, 6.979, 12.498], [4.086, 0.835, 10.139], [3.746, 2.393, 10.057], [8.299, 4.275, 11.783], [4.317, 8.83, 10.026], [2.628, 7.058, 8.786], [5.298, 7.05, 8.027], [6.586, 6.3, 8.619], [6.451, 10.427, 10.924], [7.691, 7.498, 8.684], [8.592, 6.693, 10.972], [1.378, 5.684, 7.023], [3.103, 0.833, 13.931], [0.702, 6.805, 16.217], [9.017, 2.438, 10.064], [0.4, 0.429, 10.942], [4.754, 1.205, 6.51], [3.985, 2.627, 6.847], [8.807, 2.541, 14.807], [4.454, 1.412, 13.216], [5.816, 10.239, 8.48], [1.142, 0.468, 6.292], [3.888, 4.864, 16.255], [9.658, 3.0, 8.732], [3.363, 9.894, 14.58], [2.437, 2.69, 6.298], [0.111, 2.777, 12.102], [10.167, 6.987, 8.478], [7.431, 5.584, 11.372], [4.726, 3.12, 11.194], [4.416, 1.474, 16.74], [7.506, 3.908, 5.384], [1.772, 8.51, 10.765], [5.193, 10.177, 9.973], [3.308, 9.922, 7.602], [5.618, 2.79, 18.867], [5.055, 7.336, 6.44], [0.638, 9.529, 10.181], [9.048, 7.473, 9.585], [6.487, 5.561, 10.052], [6.347, 3.136, 13.612], [9.63, 8.858, 10.2], [4.849, 2.941, 12.848], [1.452, 8.335, 6.698], [1.031, 9.946, 8.698], [3.136, 7.76, 10.198], [2.214, 2.501, 10.617], [5.306, 8.948, 6.216], [0.963, 2.854, 16.754], [5.733, 8.37, 12.439], [5.923, 6.235, 5.574], [10.247, 4.506, 8.884], [1.723, 9.815, 7.277], [6.281, 4.722, 6.145], [6.855, 5.044, 7.635], [4.933, 3.802, 6.217], [8.547, 2.899, 7.553], [9.44, 5.187, 6.48], [0.447, 2.175, 8.147], [0.943, 2.064, 6.577], [4.836, 10.209, 7.174], [1.221, 1.666, 11.602], [9.053, 2.843, 11.622], [1.55, 7.932, 17.054], [9.449, 1.402, 20.378], [0.621, 6.45, 24.552], [0.616, 8.892, 24.614], [9.371, 2.504, 24.191], [2.367, 6.499, 22.594], [4.117, 6.449, 24.551], [2.368, 1.252, 22.61], [2.367, 7.745, 24.183], [0.672, 3.93, 18.509], [5.737, 5.32, 18.931], [9.367, 9.224, 22.801], [7.606, 0.075, 20.961], [5.87, 2.504, 24.192], [0.521, 5.346, 21.026], [2.121, 6.497, 20.521], [7.419, 1.855, 17.031], [2.415, 1.422, 17.034], [5.865, 6.503, 22.593], [2.326, 5.166, 19.065], [0.62, 5.086, 23.076], [2.368, 3.97, 22.794], [7.619, 8.892, 24.616], [0.618, 3.648, 24.61], [7.718, 2.522, 20.362], [9.368, 7.748, 24.184], [7.596, 5.227, 20.912], [2.645, 2.721, 18.648], [0.703, 0.126, 20.886], [5.984, 0.13, 18.942], [0.776, 0.166, 16.898], [7.557, 9.192, 19.351], [4.118, 10.338, 23.092], [2.546, 0.241, 18.842], [9.371, 6.5, 22.597], [4.12, 4.105, 19.336], [7.619, 10.34, 23.094], [5.87, 3.974, 22.797], [7.62, 1.206, 24.569], [2.369, 2.502, 24.192], [0.618, 10.338, 23.092], [9.372, 3.97, 22.792], [7.622, 5.086, 23.073], [0.622, 1.205, 24.568], [4.116, 8.89, 24.612], [5.922, 1.522, 20.474], [4.12, 1.204, 24.567], [4.261, 9.225, 17.17], [4.112, 5.574, 20.922], [7.739, 7.809, 20.882], [2.534, 1.923, 15.007], [5.869, 9.228, 22.804], [7.622, 3.649, 24.606], [5.869, 1.256, 22.61], [5.868, 7.746, 24.183], [0.366, 7.659, 20.084], [4.224, 9.443, 19.147], [0.791, 5.314, 16.875], [4.118, 5.086, 23.075], [2.367, 9.224, 22.801], [8.692, 8.731, 13.665], [9.369, 1.251, 22.611], [5.694, 8.124, 19.431], [7.616, 6.451, 24.547], [9.298, 10.369, 18.96], [9.255, 6.412, 20.386], [9.465, 4.974, 18.922], [4.165, 0.121, 20.914], [4.118, 3.647, 24.608], [7.825, 7.211, 16.658], [2.365, 1.526, 20.501], [6.069, 6.515, 20.53], [6.009, 7.312, 15.741], [7.341, 5.177, 16.561], [8.203, 1.713, 12.416], [9.393, 1.328, 16.602], [3.514, 8.016, 15.513], [5.654, 5.314, 15.068], [1.977, 0.894, 12.772], [4.261, 6.692, 13.916], [0.666, 2.64, 20.328], [2.828, 8.168, 19.707], [6.303, 5.869, 12.539], [7.514, 3.844, 18.433], [0.813, 9.248, 18.741], [1.724, 6.595, 14.936], [7.505, 9.284, 17.148], [7.568, 9.574, 12.5], [5.922, 0.18, 16.471], [9.675, 7.225, 15.934], [7.015, 0.592, 14.389], [8.403, 7.365, 18.595], [2.302, 4.375, 15.169], [4.072, 2.738, 20.84], [9.54, 2.474, 18.456]]}, "structure_after_r2SCAN": {"cell_angstrom": [10.5, 10.5, 30.0], "elements": "O Si O Si O O Si Si O Si O Si O O O O Si O O O O Si Si O O O Si O O O O O Si O O O O Si O O O O Si O O Si Si Si O O O Si O O Si O O O O O O Si Si O O O O O Si Si Si Si O Hf O O Hf O O O Hf Hf O O O Hf O Hf O Hf O O Hf O O O O Hf O O O O O Hf Hf O O Hf Hf O O Hf Hf O Hf O O Hf O O O O O O O O Hf O Hf O Hf O O O O O O Hf O O O Hf Hf Hf O O O Ce Lu Lu O O O O O Ce Ce O O Ce Ce O O O Ce O O", "tags": "00111000011111000101011110011001010101110110101111110011011000000000001111222222211212111121222212111111212122222222212111122221112212121111211111111111111111111111111", "positions_angstrom": [[10.264, 2.8, 5.662], [2.263, 7.018, 7.206], [3.836, 4.13, 13.665], [7.464, 2.182, 13.834], [3.726, 6.755, 11.288], [3.798, 2.827, 8.451], [10.419, 5.594, 7.702], [8.931, 3.667, 6.17], [3.517, 6.931, 6.203], [4.771, 7.022, 12.541], [4.251, 0.893, 10.218], [3.741, 2.402, 10.058], [8.227, 4.337, 11.804], [4.28, 8.853, 10.011], [2.628, 7.058, 8.786], [5.298, 7.05, 8.027], [6.586, 6.3, 8.619], [6.542, 10.157, 10.935], [7.691, 7.498, 8.684], [8.553, 6.731, 10.982], [1.378, 5.684, 7.023], [2.952, 0.965, 13.896], [0.576, 7.057, 16.184], [8.952, 2.488, 10.048], [0.3, 0.456, 10.884], [4.754, 1.205, 6.51], [3.985, 2.627, 6.847], [8.699, 2.73, 14.687], [4.333, 1.543, 13.238], [5.816, 10.239, 8.48], [1.142, 0.468, 6.292], [3.586, 4.938, 16.353], [9.658, 3.0, 8.732], [3.278, 10.079, 14.61], [2.437, 2.69, 6.298], [0.046, 2.799, 12.049], [10.167, 6.987, 8.478], [7.367, 5.652, 11.382], [4.604, 3.248, 11.206], [4.148, 1.877, 16.575], [7.506, 3.908, 5.384], [1.738, 8.546, 10.77], [5.25, 10.143, 9.994], [3.308, 9.922, 7.602], [5.415, 3.114, 18.718], [5.055, 7.336, 6.44], [0.597, 9.547, 10.168], [9.041, 7.481, 9.583], [6.463, 5.559, 10.043], [6.227, 3.25, 13.56], [9.625, 8.853, 10.175], [4.72, 3.069, 12.851], [1.452, 8.335, 6.698], [1.031, 9.946, 8.698], [3.092, 7.796, 10.188], [2.18, 2.439, 10.555], [5.306, 8.948, 6.216], [0.744, 3.096, 16.599], [5.283, 8.542, 12.618], [5.923, 6.235, 5.574], [10.247, 4.506, 8.884], [1.723, 9.815, 7.277], [6.281, 4.722, 6.145], [6.855, 5.044, 7.635], [4.933, 3.802, 6.217], [8.547, 2.899, 7.553], [9.44, 5.187, 6.48], [0.447, 2.175, 8.147], [0.943, 2.064, 6.577], [4.836, 10.209, 7.174], [1.14, 1.672, 11.539], [8.974, 2.899, 11.599], [1.551, 8.094, 16.995], [9.211, 1.663, 20.243], [0.382, 6.755, 24.403], [0.377, 9.197, 24.464], [9.132, 2.809, 24.042], [2.128, 6.804, 22.444], [3.877, 6.754, 24.401], [2.129, 1.557, 22.46], [2.128, 8.05, 24.033], [0.452, 4.179, 18.389], [5.499, 5.637, 18.743], [9.128, 9.529, 22.651], [7.383, 0.38, 20.807], [5.631, 2.809, 24.042], [0.28, 5.661, 20.885], [1.885, 6.786, 20.376], [7.195, 2.18, 16.897], [2.185, 1.678, 16.909], [5.625, 6.808, 22.444], [2.067, 5.462, 18.922], [0.381, 5.392, 22.926], [2.129, 4.275, 22.645], [7.38, 9.197, 24.466], [0.379, 3.954, 24.461], [7.499, 2.827, 20.219], [9.129, 8.053, 24.035], [7.359, 5.51, 20.743], [2.381, 3.009, 18.507], [0.453, 0.414, 20.733], [5.731, 0.455, 18.829], [0.549, 0.393, 16.757], [7.295, 9.464, 19.214], [3.879, 10.644, 22.942], [2.285, 0.551, 18.727], [9.132, 6.805, 22.447], [3.878, 4.424, 19.108], [7.38, 10.645, 22.945], [5.63, 4.28, 22.647], [7.38, 1.512, 24.419], [2.13, 2.807, 24.042], [0.379, 10.644, 22.943], [9.133, 4.275, 22.643], [7.382, 5.391, 22.924], [0.382, 1.51, 24.419], [3.877, 9.195, 24.463], [5.694, 1.867, 20.333], [3.88, 1.509, 24.418], [4.008, 9.622, 17.123], [3.878, 5.875, 20.743], [7.528, 8.116, 20.753], [2.237, 2.082, 14.853], [5.63, 9.533, 22.655], [7.383, 3.954, 24.457], [5.63, 1.561, 22.46], [5.628, 8.051, 24.033], [0.109, 7.914, 19.837], [3.964, 9.766, 19.098], [0.592, 5.519, 16.734], [3.879, 5.391, 22.926], [2.128, 9.53, 22.652], [7.682, 8.28, 14.345], [9.13, 1.556, 22.461], [5.419, 8.466, 19.401], [7.377, 6.757, 24.397], [9.066, 10.619, 18.804], [9.003, 6.709, 20.23], [9.265, 5.251, 18.782], [3.913, 0.463, 20.795], [3.878, 3.952, 24.458], [7.537, 7.578, 16.408], [2.128, 1.852, 20.374], [5.832, 6.8, 20.363], [5.477, 7.446, 15.974], [7.199, 5.484, 16.401], [8.074, 1.787, 12.354], [9.143, 1.544, 16.53], [3.4, 8.181, 15.577], [5.356, 5.433, 15.23], [1.893, 0.86, 12.684], [4.067, 6.685, 13.941], [0.423, 2.941, 20.23], [2.556, 8.498, 19.632], [6.224, 6.091, 12.49], [7.316, 4.196, 18.328], [0.593, 9.519, 18.577], [1.507, 6.789, 14.843], [7.215, 9.593, 17.032], [7.191, 9.443, 12.845], [5.636, 0.535, 16.419], [9.595, 7.64, 16.138], [6.964, 0.735, 14.39], [7.976, 7.569, 18.443], [2.037, 4.575, 15.07], [3.833, 3.07, 20.653], [9.334, 2.73, 18.33]]}, "run_times": ["melt and quench of 2 cells with the learned potential PET-MAD, 64 runs (167 atoms): 2,022 to 11,481 s each on 4 vCPUs (AMD EPYC, Intel Xeon).", "r²SCAN relaxation, 128 runs (167 atoms): 419 to 11,751 s each on 16 vCPUs (AMD EPYC, Intel Xeon).", "HSE06 single point, 4 runs (167 atoms): 603 to 1,278 s each on 16 vCPUs (AMD EPYC, Intel Xeon)."]}